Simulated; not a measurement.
{"formula": "LaCoP2", "space_group": "P4/nmm", "property": "electric field gradients and quadrupole couplings", "method": {"name": "r²SCAN", "program": "dft", "known_error": "In our tests on 74 crystals, none a known magnet or with a U, 83 quadrupole couplings lay typically 10% from the measured ones, but small ones can be far off, and in four salts with nearly degenerate d orbitals Fe's Mössbauer splittings were mostly 1.6 to 3 times too large."}, "notes": ["The gradients are for atoms at rest. Vzz is the tensor's principal value of largest size. A coupling is the size of eQVzz/h, for the isotope's tabulated quadrupole moment Q (Stone, IAEA, INDC(NDS)-0833, 2021). A site's number counts its element's sites in the structure's order.", "The gradients are those of the magnetic state, whose order, uneven filling of the orbitals or slight distortion can give a site a gradient or an asymmetry that the structure's symmetry forbids. Where it makes a site's atoms differ, the largest is given. An NQR line leaves out the hyperfine field of that order, which would split it.", "The remaining notes are on the crystal's structure and ground state.", "r²SCAN puts the magnetic metals Cr, Fe and Co too low in energy beside many of their compounds, so one that has been made can seem unstable, most of all where that element is among its competing phases.", "r²SCAN can give a metal moments that are too large, or that the real one lacks, and can choose the wrong order."], "caution": "Some of these results are doubtful; see the notes after them.", "structure": {"origin_choice": 2, "cell": {"a": 3.759, "c": 10.263}, "sites": [["La", "2c", 0.25, 0.25, 0.2664], ["Co", "2a", 0.75, 0.25, 0], ["P", "2b", 0.75, 0.25, 0.5], ["P", "2c", 0.25, 0.25, 0.8863]], "relaxed_in": "r²SCAN", "starting_structure": "a guess, made by putting other elements into a known structure and scaling its cell"}, "values": {"sites": {"La": {"Vzz_1e21_V_per_m2": -10.4, "asymmetry": 0.0, "isotope": "139La", "quadrupole_coupling_size_MHz": 51.8, "highest_NQR_line_MHz": 11.1}, "Co": {"Vzz_1e21_V_per_m2": -1.47, "asymmetry": 0.01, "Vzz_axis": "along c", "isotope": "59Co", "quadrupole_coupling_size_MHz": 14.9, "highest_NQR_line_MHz": 3.19}, "P1": {"Vzz_1e21_V_per_m2": -13.3, "asymmetry": 0.0}, "P2": {"Vzz_1e21_V_per_m2": -0.32, "asymmetry": 0.0}}}, "ground_state": {"method": "r²SCAN", "program": "dft", "energy_above_hull_meV_per_atom": 132, "magnetic_order": "antiferromagnetic", "kind_of_order_is_decided_in_this_method": false}, "notes_on_the_results": {"notes": ["At Co, a coarser mesh of k-points changes the gradient by 7%.", "By Löwdin's projections, Co's d orbitals hold 7.98 electrons, and dxy + dx²−y² − (dxz + dyz)/2 − dz² is −0.13, with z along the axis of Vzz. These counts move charge from anions to cations, so they compare only between sites with like neighbours, and to about 0.03 electron. A positive imbalance makes Vzz more positive, but uneven p orbitals, which aren't counted, often outweigh it.", "At La, P1 and P2, a coarser mesh of k-points may change the gradient by up to a quarter, or by 0.04 × 10²¹ V/m² where it is small.", "The remaining notes are on the crystal's structure and ground state.", "The magnetic order is undecided, since the lowest states are too close to rank with confidence."]}, "run_times": {"this_property": ["r²SCAN single point with electric field gradients, 2 runs (32 atoms, spin-polarised): 37 s (121 k-points) and 2.1 min (196 k-points) on 16 vCPUs (Intel Xeon).", "r²SCAN single point (32 atoms, 196 k-points, spin-polarised): 2.4 min on 16 vCPUs (Intel Xeon).", "Together these used 82 vCPU-minutes."]}}